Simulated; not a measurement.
{"material": "amorphous SiO₂/largely crystalline HfO₂ with an oxide layer of 75% Tb and 25% Ti", "family": "dipole layers between amorphous silica and largely crystalline hafnia", "design": {"dopant": "Ti", "codopant": "Tb", "share": 75}, "added_cations_1e14_per_cm2": {"Tb": 5.44, "Ti": 1.81}, "method": "Learned potentials made this structure. NEP89 quenched the two films, and PET-MAD relaxed them, and then, with every mass set to 25 u, melted the middle of the stack at 5000 K, held it at 3200 K for 4.5 ps, cooled it to 1400 K in 9 ps and then to 100 K, and relaxed it. r²SCAN in our DFT code at 500 eV (PAW, Γ point, dipole correction) then relaxed it for up to 12 steps, towards 0.12 eV/Å. Atoms tagged 0 stayed where the potentials put them, and those tagged 2 moved as one body. The undoped stacks' and crystalline oxides' values were calculated beforehand in our DFT code, with the same PAW files. A threshold shift is the vacuum step of a blank, which is the same stack with a layer of HfO₂, less this stack's. The learned potential is poor for open 4f shells, so it melted Y in place of Tb, and only the DFT relaxation tells the two apart. There Tb is trivalent, with its 4f electrons held in the core, so their levels are left out of the gap.", "check_against_measurements": "This method missed its check: for six elements, differences between mean shifts were 0.32 V off, where 0.25 was allowed and predicting no change gives 0.44. That supports a large change's direction, and not its size. The other quantities are unchecked. No measured shift was compared for Tb. Measured with Ti alone, in other stacks: about +0.25 V for 1 nm of its oxide (Maeng et al., Applied Physics Letters 96, 082905, 2010).", "limits": "There is no silicon channel, gate metal or fixed charge, and the layer was put at the interface by hand. The potentials have no explicit long-range electrostatics. PET-MAD's energies favour large dipoles more than r²SCAN's do, so it probably exaggerates differences between layers. The slab's free faces can set its gap. The melt's height is fixed by an assumed volume for each oxide, which the added thickness mostly repeats.", "note": "This is one small glass. Its step scatters from glass to glass by 0.6 to 1.2 V, depending on the layer, so only the mean of many is a prediction. A state's shares are as our DFT code divides it among the atoms, and another division would give other shares.", "caution": "Some of these results are doubtful; see the notes after them.", "zero_of_the_shifts": "The blank only adds HfO₂ to HfO₂, which should shift nothing, yet its vacuum step lies 0.26 ± 0.05 V from that of the stack with no layer, for an unknown cause. So the zero of these shifts is unsure by about that much, and those from the blank were mostly more negative than the measured ones. This layer's mean shift is negative from the blank and positive from the stack with no layer, so the calculation doesn't show which way it moves a threshold.", "threshold_shift_of_all_cells_V": {"mean": -0.257, "standard_error": 0.068, "cells": 128, "mean_from_the_stack_with_no_layer": 0.008}, "r2SCAN": {"vacuum_step_hafnia_less_silica_eV": -0.26, "slab_gap_eV": 2.751, "highest_filled_state_shares": {"O": 0.94, "Si": 0.0, "Hf": 0.04, "Tb": 0.01, "Ti": 0.0}, "lowest_empty_state_shares": {"O": 0.21, "Si": 0.01, "Hf": 0.01, "Tb": 0.01, "Ti": 0.75}, "threshold_shift_V": -0.691, "largest_force_left_eV_per_angstrom": 0.103, "dopants": {"Tb": {"effective_coordination_number": 5.57, "oxygen_bond_angstrom": 2.265, "share_of_its_oxygens_on_Si": 0.34, "share_of_its_oxygens_on_Hf": 0.69}, "Ti": {"effective_coordination_number": 4.26, "oxygen_bond_angstrom": 1.873, "share_of_its_oxygens_on_Si": 0.33, "share_of_its_oxygens_on_Hf": 0.67}}, "Si_O_Si_bridges": 40, "oxygens_on_one_Si": 16, "O_O_bonds": 0}, "structure_from_the_learned_potentials": {"cell_angstrom": [10.5, 10.5, 29.0], "elements": "O O O O Si O O Si O O O Si O O Si O O Si O O O O O O O O O O Si O Si O Si O O Si O Si O O O O Si O Si O O Si O O Si Si Si O O Si O O O O O Si Si O Si Si O Si Si Si O O O O O O O O O O Hf Hf Hf Hf Hf O Hf O O Hf Hf O O O O O O O O Hf O O O Hf Hf O Hf O O Hf Hf O Hf O O Hf O O O O O O Hf O O Hf Hf Hf O O Hf Hf Hf O Hf O O O O O O O O O Tb Tb Ti Tb O O O Tb O O O O Tb O O Ti O O Tb O O", "tags": "010000101011000010001100101101100111011101101010101010001111111000110110212121212221211122121222221122121221111222212111122112112111222211111221111111111111111111111", "positions_angstrom": [[1.927, 1.31, 7.626], [6.938, 7.99, 12.275], [3.949, 4.829, 5.855], [0.362, 1.265, 5.505], [1.901, 1.433, 5.993], [4.692, 8.739, 5.37], [4.086, 2.493, 14.821], [2.369, 4.428, 5.984], [1.689, 1.279, 12.305], [0.579, 6.617, 7.428], [10.152, 4.656, 14.289], [3.168, 2.493, 16.182], [9.398, 4.539, 7.206], [5.057, 4.369, 8.055], [8.849, 8.543, 6.05], [2.846, 0.21, 5.478], [8.693, 9.455, 13.103], [0.757, 1.27, 8.742], [10.086, 7.746, 5.329], [2.122, 8.178, 5.849], [0.079, 8.056, 9.601], [8.917, 5.183, 11.865], [7.41, 8.107, 5.417], [7.438, 3.297, 8.431], [5.282, 2.901, 10.06], [5.612, 6.641, 6.664], [4.904, 7.974, 9.575], [4.194, 6.685, 11.777], [5.364, 5.053, 6.624], [0.366, 3.508, 12.057], [4.434, 2.998, 11.427], [6.166, 9.104, 7.489], [8.04, 3.655, 6.954], [2.89, 3.337, 11.221], [10.093, 5.024, 9.478], [9.04, 8.157, 9.23], [9.86, 1.13, 7.938], [1.039, 9.015, 10.483], [4.616, 1.42, 11.991], [0.873, 2.438, 9.834], [2.357, 2.89, 5.431], [8.395, 9.308, 10.217], [8.668, 5.383, 10.263], [6.804, 4.389, 6.143], [1.453, 2.541, 11.371], [1.598, 4.3, 7.44], [2.458, 8.254, 10.343], [5.981, 8.136, 6.181], [6.705, 10.47, 11.783], [1.528, 5.65, 5.23], [5.202, 0.088, 11.178], [9.491, 1.085, 6.35], [6.166, 3.91, 9.192], [8.904, 10.156, 5.899], [3.611, 9.394, 7.676], [0.962, 7.053, 5.911], [5.234, 3.922, 12.463], [0.576, 8.99, 12.021], [8.28, 6.856, 9.783], [1.01, 10.431, 9.67], [7.054, 4.844, 10.223], [7.834, 9.248, 11.739], [3.928, 7.968, 10.909], [8.875, 8.168, 7.624], [4.966, 9.235, 8.567], [0.256, 5.11, 7.944], [4.292, 9.375, 11.741], [9.63, 4.071, 12.864], [3.306, 9.262, 6.077], [9.677, 3.233, 17.604], [5.166, 0.049, 9.555], [8.444, 2.309, 6.13], [2.573, 6.675, 23.708], [2.607, 6.325, 15.135], [2.569, 1.425, 23.711], [7.002, 0.702, 14.443], [6.071, 9.115, 23.767], [0.516, 3.068, 18.506], [4.318, 1.465, 21.757], [9.631, 7.952, 18.734], [9.572, 5.304, 22.237], [4.322, 2.718, 23.341], [0.822, 7.967, 23.338], [4.355, 1.578, 19.61], [7.82, 7.968, 23.338], [0.589, 0.044, 18.192], [0.825, 6.776, 19.548], [8.394, 3.055, 18.588], [7.82, 1.468, 21.756], [0.822, 2.717, 23.339], [0.915, 1.431, 19.686], [2.572, 9.115, 23.77], [7.083, 5.008, 14.519], [0.823, 4.189, 21.95], [0.817, 1.466, 21.755], [2.572, 3.866, 23.768], [9.57, 6.672, 23.709], [7.819, 6.717, 21.754], [4.028, 2.764, 17.576], [3.649, 7.978, 15.183], [6.07, 6.674, 23.709], [9.572, 3.863, 23.762], [9.537, 0.716, 20.151], [2.574, 0.054, 22.242], [0.074, 8.872, 13.977], [6.071, 1.425, 23.711], [6.071, 5.304, 22.238], [7.604, 0.375, 17.903], [2.653, 2.739, 19.751], [7.864, 6.622, 19.46], [6.457, 9.171, 14.184], [7.821, 9.44, 21.951], [6.071, 0.054, 22.241], [9.572, 9.112, 23.762], [6.072, 3.866, 23.765], [6.028, 9.44, 17.838], [4.319, 6.715, 21.752], [10.372, 7.168, 14.823], [1.206, 8.353, 16.892], [9.601, 5.675, 20.116], [6.2, 5.515, 20.083], [4.321, 4.188, 21.951], [4.321, 7.966, 23.339], [7.499, 5.812, 17.772], [1.207, 5.774, 17.804], [7.822, 2.718, 23.339], [0.881, 5.664, 15.754], [8.199, 0.774, 16.023], [4.321, 9.438, 21.952], [2.412, 5.461, 20.089], [7.672, 1.473, 19.686], [2.553, 4.252, 18.369], [9.573, 0.053, 22.239], [0.825, 9.44, 21.952], [2.572, 5.303, 22.238], [7.821, 4.19, 21.95], [6.086, 0.218, 20.13], [6.333, 8.066, 19.173], [2.062, 9.134, 14.393], [9.614, 4.621, 16.733], [7.179, 2.88, 16.025], [9.572, 1.421, 23.711], [0.82, 6.714, 21.754], [8.482, 3.083, 13.498], [6.145, 4.223, 18.047], [4.334, 6.891, 19.521], [8.416, 4.124, 15.255], [2.959, 0.593, 13.923], [9.686, 9.889, 15.682], [4.56, 0.253, 18.095], [4.302, 8.362, 17.065], [6.142, 2.656, 14.062], [9.618, 2.142, 16.389], [2.113, 3.774, 16.287], [4.641, 9.819, 14.476], [2.584, 0.264, 20.042], [2.644, 9.694, 17.969], [4.22, 5.313, 18.079], [2.472, 1.031, 16.113], [10.257, 9.119, 17.392], [5.993, 2.712, 19.6], [2.39, 8.044, 19.417], [6.002, 6.045, 12.741], [7.04, 9.179, 16.081], [5.397, 7.379, 14.403]]}, "structure_after_r2SCAN": {"cell_angstrom": [10.5, 10.5, 29.0], "elements": "O O O O Si O O Si O O O Si O O Si O O Si O O O O O O O O O O Si O Si O Si O O Si O Si O O O O Si O Si O O Si O O Si Si Si O O Si O O O O O Si Si O Si Si O Si Si Si O O O O O O O O O O Hf Hf Hf Hf Hf O Hf O O Hf Hf O O O O O O O O Hf O O O Hf Hf O Hf O O Hf Hf O Hf O O Hf O O O O O O Hf O O Hf Hf Hf O O Hf Hf Hf O Hf O O O O O O O O O Tb Tb Ti Tb O O O Tb O O O O Tb O O Ti O O Tb O O", "tags": "010000101011000010001100101101100111011101101010101010001111111000110110212121212221211122121222221122121221111222212111122112112111222211111221111111111111111111111", "positions_angstrom": [[1.927, 1.31, 7.626], [6.988, 8.189, 12.194], [3.949, 4.829, 5.855], [0.362, 1.265, 5.505], [1.901, 1.433, 5.993], [4.692, 8.739, 5.37], [4.072, 2.797, 14.686], [2.369, 4.428, 5.984], [1.65, 1.425, 12.246], [0.579, 6.617, 7.428], [10.204, 4.904, 14.166], [3.143, 2.852, 16.033], [9.398, 4.539, 7.206], [5.057, 4.369, 8.055], [8.849, 8.543, 6.05], [2.846, 0.21, 5.478], [8.711, 9.72, 13.009], [0.757, 1.27, 8.742], [10.086, 7.746, 5.329], [2.122, 8.178, 5.849], [0.073, 8.097, 9.606], [8.885, 5.312, 11.822], [7.41, 8.107, 5.417], [7.438, 3.297, 8.431], [5.32, 2.905, 10.028], [5.612, 6.641, 6.664], [4.916, 8.003, 9.604], [4.163, 6.846, 11.876], [5.364, 5.053, 6.624], [0.402, 3.705, 11.943], [4.423, 3.111, 11.35], [6.166, 9.104, 7.489], [8.04, 3.655, 6.954], [2.886, 3.439, 11.084], [10.067, 5.097, 9.461], [9.041, 8.238, 9.225], [9.86, 1.13, 7.938], [1.054, 9.054, 10.468], [4.572, 1.54, 11.936], [0.832, 2.494, 9.773], [2.357, 2.89, 5.431], [8.423, 9.456, 10.135], [8.646, 5.482, 10.225], [6.804, 4.389, 6.143], [1.442, 2.668, 11.288], [1.598, 4.3, 7.44], [2.463, 8.293, 10.305], [5.981, 8.136, 6.181], [6.699, 10.648, 11.669], [1.528, 5.65, 5.23], [5.178, 0.214, 11.114], [9.491, 1.085, 6.35], [6.18, 3.934, 9.174], [8.904, 10.156, 5.899], [3.611, 9.394, 7.676], [0.962, 7.053, 5.911], [5.208, 4.107, 12.319], [0.618, 9.096, 12.0], [8.251, 6.966, 9.794], [1.034, 10.466, 9.666], [7.049, 4.925, 10.15], [7.856, 9.455, 11.657], [3.918, 8.068, 10.926], [8.875, 8.168, 7.624], [4.966, 9.235, 8.567], [0.256, 5.11, 7.944], [4.27, 9.508, 11.691], [9.684, 4.239, 12.791], [3.306, 9.262, 6.077], [9.694, 3.644, 17.464], [5.139, 0.096, 9.493], [8.444, 2.309, 6.13], [2.58, 7.1, 23.505], [2.638, 6.645, 14.998], [2.575, 1.851, 23.508], [7.014, 0.967, 14.315], [6.077, 9.54, 23.564], [0.538, 3.473, 18.332], [4.324, 1.89, 21.554], [9.575, 8.383, 18.661], [9.578, 5.729, 22.034], [4.328, 3.144, 23.138], [0.829, 8.392, 23.135], [4.353, 1.988, 19.398], [7.826, 8.393, 23.135], [0.557, 0.46, 18.018], [0.814, 7.189, 19.356], [8.417, 3.474, 18.436], [7.827, 1.893, 21.553], [0.828, 3.142, 23.136], [0.931, 1.84, 19.508], [2.578, 9.541, 23.567], [7.088, 5.139, 14.383], [0.829, 4.614, 21.747], [0.824, 1.892, 21.552], [2.578, 4.292, 23.565], [9.576, 7.097, 23.506], [7.825, 7.142, 21.551], [4.005, 3.15, 17.412], [3.764, 8.233, 15.106], [6.076, 7.099, 23.505], [9.578, 4.288, 23.559], [9.549, 1.137, 19.963], [2.58, 0.479, 22.039], [0.121, 9.174, 13.944], [6.077, 1.85, 23.508], [6.077, 5.729, 22.034], [7.704, 0.741, 17.765], [2.666, 3.158, 19.593], [7.872, 7.03, 19.291], [6.556, 9.411, 14.139], [7.827, 9.866, 21.748], [6.078, 0.479, 22.038], [9.578, 9.537, 23.559], [6.078, 4.291, 23.562], [6.069, 9.879, 17.783], [4.325, 7.14, 21.548], [10.358, 7.452, 14.677], [1.07, 8.696, 16.801], [9.61, 6.061, 19.917], [6.195, 5.905, 19.872], [4.327, 4.614, 21.748], [4.327, 8.391, 23.136], [7.509, 6.263, 17.587], [1.192, 6.146, 17.627], [7.828, 3.144, 23.136], [0.909, 5.983, 15.599], [8.218, 1.142, 15.872], [4.328, 9.864, 21.749], [2.418, 5.883, 19.886], [7.687, 1.897, 19.506], [2.556, 4.655, 18.208], [9.579, 0.479, 22.036], [0.831, 9.865, 21.749], [2.578, 5.728, 22.035], [7.827, 4.615, 21.746], [6.099, 0.61, 19.889], [6.347, 8.478, 19.072], [2.113, 9.406, 14.403], [9.592, 5.019, 16.58], [7.176, 3.128, 15.927], [9.578, 1.847, 23.508], [0.826, 7.14, 21.551], [8.582, 3.225, 13.452], [6.145, 4.66, 17.857], [4.325, 7.325, 19.302], [8.482, 4.325, 15.15], [3.004, 0.833, 13.855], [9.704, 10.276, 15.534], [4.563, 0.656, 17.875], [4.331, 8.692, 16.988], [6.143, 2.928, 13.972], [9.613, 2.593, 16.2], [2.091, 4.126, 16.099], [4.712, 10.039, 14.362], [2.597, 0.674, 19.815], [2.618, 10.09, 17.742], [4.202, 5.724, 17.852], [2.45, 1.386, 16.0], [10.17, 9.537, 17.303], [5.999, 3.107, 19.393], [2.362, 8.464, 19.236], [6.064, 6.25, 12.687], [7.09, 9.521, 16.031], [5.529, 7.603, 14.382]]}, "notes_on_the_results": {"known_limit": "Where our DFT code holds a lanthanide's 4f shell in the core, it uses pslibrary's PAW files with an added f projector. That projector was set by agreement with VASP, so a repeat in VASP isn't wholly independent. "}, "run_times": ["melt and quench of 2 cells with the learned potential PET-MAD, 64 runs (165 atoms): 2,053 to 5,616 s each on 4 vCPUs (AMD EPYC, Intel Xeon).", "r²SCAN relaxation in our DFT code, 128 runs (165 atoms): 130 to 933 s each on 16 vCPUs (AMD EPYC, Intel Xeon).", "HSE06 single point in our DFT code, 4 runs (165 atoms): 661 to 766 s each on 16 vCPUs (AMD EPYC)."]}